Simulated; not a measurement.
{"formula": "Zr5Ir3", "space_group": "P6_3/mcm", "property": "optical response and colour of a metal", "method": {"name": "r²SCAN", "program": "dft", "known_error": "In our tests on 21 metals, its reflectance near 633 nm missed the measured one by 4 percentage points in the median, but by 19 to 28 in copper, TiN and AuAl₂, and in an earlier test by 38 in VN."}, "notes": ["The spectrum is that of independent particles, without local fields or spin–orbit coupling. The free electrons' damping isn't calculated, but taken as 0.1 eV. The transitions between bands are smeared by 0.1 eV, and their lifetimes, which would smooth peaks and dips, are left out.", "A reflectance is a flat surface's at normal incidence, and the colour is that of its mirror reflection in daylight. They and ε are means over polarisations. The film is free-standing and has that mean ε, and the sunlight is AM1.5G. The sphere is far smaller than the wavelength, and a value for a range is a mean over photon energy. The dip is the lowest clear local minimum from 390 to 750 nm, and its place is only rough.", "The lowest plasmon is taken as the first energy at which ε₁ rises through zero with an ε₂ under 2, or under 5 if that zero is sharp. The strongest peak of energy loss can lie far higher. Over 8 eV ε₁ often grazes zero, so the plasmon can be many eV wide, and another zero could have counted. Its energy hasn't been tested against measurement.", "The remaining notes are on the crystal's structure and ground state.", "A real form can lie above another if it is made at high pressure or temperature. DFT can also misrank two forms, as r²SCAN puts rutile above anatase, and hcp Co above bcc."], "structure": {"cell": {"a": 8.039, "c": 5.52}, "sites": [["Zr", "4d", "1/3", "2/3", 0], ["Zr", "6g", 0.2427, 0, 0.25], ["Ir", "6g", 0.6024, 0, 0.25]], "relaxed_in": "r²SCAN", "starting_structure": "a calculated one from the Materials Project"}, "values": {"unscreened_plasma_energy_of_free_electrons_eV": 2.8, "least_unscreened_plasma_energy_over_polarisations_eV": 2.03, "polarisation_of_plasmon_and_onset": "along c", "lowest_plasmon_eV": 13.11, "interband_onset_eV": null, "reflectance_percent": {"450 nm": 53, "550 nm": 56, "633 nm": 59, "650 nm": 59}, "permittivity_at_633_nm": {"ε1": -1.1, "ε2": 27}, "dip_in_reflectance": {"wavelength_nm": 400, "reflectance_percent": 50}, "interband_ε2": {"0.5 eV": 80, "0.75 eV": 45, "1 eV": 42, "1.25 eV": 38, "1.5 eV": 33, "2 eV": 26, "3 eV": 18, "5 eV": 11}, "plasmonic_quality_−ε1/ε2_at_633_nm": 0.04, "colour_CIELAB": {"L*": 80, "a*": 1, "b*": 3, "C*": 3}, "sunlight_absorbed_by_an_opaque_piece_percent": 40, "daylight_through_a_10_nm_film_percent": 19, "width_of_hyperbolic_range_eV": 0.0, "absorption_of_a_small_sphere_in_water_um2_per_um3": {"400 to 700 nm": 12, "700 to 1350 nm": 3.9}, "mean_interband_ε2_from_800_to_2500_nm": 44}, "ground_state": {"method": "r²SCAN", "program": "dft", "energy_above_hull_meV_per_atom": 10, "magnetic_order": "none"}, "notes_on_the_results": {"notes": ["The DFT code found the electrons' ground state again for the spectrum, with its own PAW datasets, at the structure that an earlier build had relaxed. The spectrum's ε₁ includes, at each photon energy, the part from the empty bands above those that are summed, and from the atoms' cores where their datasets allow that.", "The free electrons' plasma energy is 2.80 eV (2.0 across c and 3.9 along c). The plasmon is given for light polarised along c, where the crystal conducts best. That polarisation's ε₁ first rises through zero at 1.02 eV, but with an ε₂ of 30 that is too damped to count as a plasmon. The lowest zero that is sharp, or has little loss, is the plasmon at 13.11 eV.", "For light polarised along c, the ε₂ of the transitions between bands is already over 1 at 0.3 eV, the lowest energy that is looked at, so no onset is given. A clear window, in which it stays under 1 just above the plasmon, is looked for only where the plasmon lies under 5 eV.", "At 633 nm, by axis, ε is −2.5 + 30i across c and 1.8 + 23i along c. Depending on the polarisation, it reflects 61% across c and 55% along c, a contrast of 7 points by the unrounded values.", "The absorption of a small sphere of it in water has no strong, clear peak between 0.5 and 5 eV, but rises to 48 μm² per μm³ by 5 eV. The sphere's plasmon needs ε₁ near −3.5 and a small ε₂.", "From 0.3 eV, the lowest energy that is looked at, to 1.01 eV, ε₁ is negative for one polarisation and positive for another, and that is the widest of several such stretches. But to count as hyperbolic it has to be larger in size than ε₂ in both, and no such range is 0.05 eV wide. Within that stretch it comes nearest at 0.92 eV, where ε is 13 + 49i across c and −7.7 + 27i along c.", "The remaining notes are on the crystal's structure and ground state.", "The crystal lies 10 meV per atom above another structure of this formula, one from the Materials Project in space group P6_122."]}, "run_times": {"this_property": ["r²SCAN single point with independent-particle optics (16 atoms, 288 k-points, 173 empty bands, k·p interpolation between the k-points): 2.5 min on 16 vCPUs (Intel Xeon)."]}}